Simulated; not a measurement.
{"formula": "Co5Zn", "space_group": "P-62m", "property": "magnetic ground state among collinear orders", "method": {"name": "r²SCAN", "program": "dft", "known_error": "On metals of V to Ni other than oxides and halides in our tests, it told rightly whether a magnet has a net moment or is an antiferromagnet in 82 of 96, made strong magnets' net moments 14% too large on average, and gave moments to 13 of 22 that have no magnetic order. Its competing phases and elements may have used any of our builds. Put on one zero, their energies agreed within 0.13 meV per atom in nine of ten, but about one magnetic run in fifty ended in another state."}, "notes": ["The moments are spins alone, and a site's is that within a sphere whose radius is about 0.4 of its atom's shortest bond.", "A label such as Co1 counts that element's sites, in the structure's order.", "Moments that are too large can reverse the polarisation's sign, as they do in iron.", "r²SCAN puts the magnetic metals Cr, Fe and Co too low in energy beside many of their compounds, so one that has been made can seem unstable, most of all where that element is among its competing phases.", "In our tests r²SCAN made most magnetic metals' net moments too large, a few by over half. A weak moment can be several times too large, and even a large one may not be real."], "caution": "Some of these results are doubtful; see the notes after them.", "values": {"magnetic_order": "ferromagnetic", "kind_of_order_is_decided_in_this_method": true, "net_moment_μB_per_formula_unit": 8.67, "magnetisation_T": 1.53, "site_moments_μB": {"Co1": 1.85, "Co2": 1.89, "Zn": -0.05}, "spin_polarisation_at_fermi_level_percent": -50, "list_of_orders": [{"order": "parallel spins", "energy_meV_per_magnetic_atom": 0}, {"order": "spins opposed in none of the Co2–Co2 pairs at 2.48 Å, none of the Co1–Co1 pairs at 2.49 Å, half of the Co1–Co2 pairs at 2.50 Å and none of the Co2–Co2 pairs at 2.53 Å", "energy_meV_per_magnetic_atom": 153}, {"order": "spins opposed in 2/3 of the Co2–Co2 pairs at 2.48 Å, 2/3 of the Co1–Co1 pairs at 2.49 Å, 1/3 of the Co1–Co2 pairs at 2.50 Å and none of the Co2–Co2 pairs at 2.53 Å", "energy_meV_per_magnetic_atom": 216}]}, "structure": {"cell": {"a": 4.32, "c": 4.091}, "sites": [["Co", "2c", "1/3", "2/3", 0], ["Co", "3g", 0.3375, 0, 0.5], ["Zn", "1a", 0, 0, 0]], "relaxed_in": "r²SCAN", "starting_structure": "a calculated one from the Alexandria database"}, "ground_state": {"method": "r²SCAN", "program": "dft", "energy_above_hull_meV_per_atom": 63}, "notes_on_the_results": {"notes": ["By their coarse meshes of k-points, the list's energies can be several meV off.", "The polarisation is averaged over about 0.1 eV, and is negative since it favours the minority spin.", "This is the lowest state found from ten collinear starts. The list's distances and energies, per Co, are from rougher runs with fewer k-points, on the structure relaxed from parallel spins. With the two compared states relaxed and with the full k-points, the best other state lies 122 meV per Co higher. The list leaves out further states, from +235 up."]}}